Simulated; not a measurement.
{"formula": "CsPrHgSe3", "space_group": "Cmcm", "property": "effective masses", "method": {"name": "r²SCAN+rVV10 without spin–orbit coupling or phonons, as the bare bands' conductivity masses, averaged over each edge's carriers at 300 K", "program": "Our DFT code and BoltzTraP2 26.3.1", "known_error": "We have no test with 4f electrons in the core, and in our tests against HSE06 with spin–orbit coupling, r²SCAN's mean masses were 8% off for the electrons of 12 semiconductors and 13% off for the holes of nine, which were mostly too light."}, "notes": ["A carrier's mass is the harmonic mean over directions.", "The distance to the next band is the least at one k-point, among the states within 0.1 eV of the edge.", "Spin–orbit coupling on its heavy atoms can change the masses markedly.", "Real 4f levels, which are left out, can lie within the gap, and then take the place of a band edge.", "The remaining notes are on the crystal's structure and ground state.", "Pr is calculated as trivalent, with its 4f electrons held in the core, so their moment and levels are left out. Its PAW file is pslibrary's, regenerated with an added f projector that was set by agreement with VASP.", "The gap in r²SCAN+rVV10 is typically 20 to 30% too narrow, by our tests.", "With spin–orbit coupling a gap in r²SCAN+rVV10 is usually too narrow, so it needn't be nearer the real one than the gap without.", "The ground state's values with spin–orbit coupling are our DFT code's without it, plus the changes that VASP finds in r²SCAN, since our DFT code can't add it with our PAW files that hold 4f electrons in the core."], "caution": "The crystal's structure or ground state is in some doubt; see the notes after the results.", "values": {"electron_mass_mₑ": 0.29, "electron_masses_by_direction_mₑ": {"along a": 0.25, "along c": 0.25, "along b": 0.44}, "electron_density_of_states_mass_mₑ": 0.28, "effective_density_of_conduction_states_at_300_K_per_cm3": 3.8e+18, "conduction_bottom_at": "Γ", "distance_to_the_next_conduction_band_eV": 0.79, "hole_mass_mₑ": 0.8, "hole_masses_by_direction_mₑ": {"along a": 0.36, "along c": 1.8, "along b": 2.5}, "hole_density_of_states_mass_mₑ": 1.1, "effective_density_of_valence_states_at_300_K_per_cm3": 2.9e+19, "valence_top_at": "Γ", "distance_to_the_next_valence_band_eV": 0.02}, "structure": {"cell": {"a": 4.367, "b": 15.758, "c": 11.336}, "sites": [["Cs", "4c", 0, 0.2569, 0.25], ["Pr", "4a", 0, 0, 0], ["Hg", "4c", 0, 0.5458, 0.25], ["Se", "4c", 0, 0.9376, 0.25], ["Se", "8f", 0, 0.3733, 0.549]], "relaxed_in": "r²SCAN+rVV10", "starting_structure": "a measured one from the Crystallography Open Database"}, "ground_state": {"method": "r²SCAN+rVV10", "program": "our DFT code", "energy_above_hull_meV_per_atom": 0, "magnetic_order_without_4f_moments": "none"}, "notes_on_the_results": {"notes": ["The remaining notes are on the crystal's structure and ground state.", "The ground state's band edges weren't searched for again with spin–orbit coupling, so its gap with that may be too wide."]}, "run_times": {"this_property": ["Our DFT code, r²SCAN+rVV10 single point with band energies, 6 runs (12 atoms, 24 k-points): from 11 s (bands at 34 k-points) to 25 s (bands at 320 k-points) on 16 vCPUs (AMD EPYC), summing to 1.9 min.", "BoltzTraP2, band interpolation and Boltzmann transport (12 atoms, 5 bands, 553 irreducible k-points): 12 s on 4 vCPUs (AMD EPYC).", "Together these used 31 vCPU-minutes."]}}